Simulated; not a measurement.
{"material": "Pt(001) on Al₂O₃(0001) (corundum structure)", "family": "metal films on oxides and halides", "design": {"metal": "Pt(001)", "substrate": "Al2O3(0001)"}, "interface": "Pt(001) on Al₂O₃(0001) (corundum structure)", "metal_structure": "fcc", "model": "A clean film on a clean face, at 0 K. It is strained to a common cell with at least six of its atoms to a layer, and never to a smaller one or a multiple of that, even where the two lattices match, so it usually meets the face at many different sites. The work of adhesion is the work to part them, or twice the metal's surface energy if that is less. The contact angle follows from it by the Young–Dupré equation.", "method": "r²SCAN+rVV10 with PAW at 450 eV, in the DFT code. The learned potential PET-MAD searched for the face's reconstruction and the film's placing, and DFT relaxed the lowest that it found, with the ceramic's lower half held and the film's outer layers rigid. There is no dipole correction. Each material's crystal and surface energy, and an insulator's band edges, were calculated once beforehand, and aren't among this design's timed runs.", "check_against_measurements": {"summary": "The work of adhesion was compared with published wetting, mostly read at second hand (Harding 1970, Ogino 1973, Li 1992, Gladkikh 2015, and others). Nearly all is of liquid drops, whose works were divided by 0.78, the median ratio of the liquids' measured tensions to the calculated surface energies. On 46 pairs, changes were 0.73 J/m² off, against 0.84 for predicting none, but changes of substrate alone were no better than predicting none, and Fe, Co and Ni on silica came out about 1 J/m² too low. So the least change is supported only for a change of metal. A single contact angle, fitted to all pairs, does better, at 0.60. Pairs that reacted in the laboratory were left out, though some are allowed here, such as Ti on MgO. The angle was not scored, and the height and the barrier are unchecked. Three pairs that were found later, on Y₂O₃ and BaTiO₃, were missed by 0.4 to 0.6 J/m², and leave those figures nearly as they are. Only 16 of the listed crystals were compared, so the rest are unchecked, as are films of Sb, Bi and compounds.", "properties": {"work of adhesion": {"bar": "missed, with an error in a change of 0.73 J/m² where at most 0.45 was allowed, and 73% of signs right where 80% were needed", "least_change_taken_as_resolved": "0.8 J/m²"}}, "failed": {"a work of adhesion's change between two substrates": "an error in a change of 0.68 J/m², against a bar of 0.45 and 0.60 for predicting no change"}}, "known_limit": "The work to part is the strained film's, while the metal's surface energy is the unstrained one. The contact angle, the cap on the work of adhesion and any interface energy therefore mix the two, and may be biased where the strain changes the film's area by over 5%, as it does in this cell. The size of that bias wasn't calculated.", "work_of_adhesion_J_per_m2": 1.33, "work_to_part_J_per_m2": 1.33, "work_to_part_before_sides_relax_J_per_m2": 1.89, "work_to_part_by_PET_MAD_J_per_m2": 0.82, "given_back_as_sides_relax_J_per_m2": {"film": 0.15, "ceramic": 0.41}, "contact_angle_degrees": 118, "metal_surface_energy_J_per_m2": 2.5, "ceramic_surface_energy_mean_of_both_faces_J_per_m2": 2.13, "first_layer_above_highest_ceramic_atom_angstrom": 2.0, "first_layer_to_nearest_ceramic_atom": {"Pt–Al": {"least_angstrom": 2.41, "mean_angstrom": 2.75, "film_atoms": 12, "film_atoms_near_the_least": 5, "near_means_within_angstrom": 0.35}, "Pt–O": {"least_angstrom": 2.27, "mean_angstrom": 2.74, "film_atoms": 12, "film_atoms_near_the_least": 5, "near_means_within_angstrom": 0.35}}, "in_the_top_angstrom_of_a_cell_of_the_bare_face": "1 Al and 3 O", "area_angstrom2": 97.8, "film_principal_strains": [0.0483, 0.0088], "angle_as_laid_between_film_shortest_in_plane_bond_and_face_shortest_repeat_degrees": 13.9, "k_mesh": [3, 2, 1], "electron_barrier_with_HSE06_edges_eV": 5.88, "ceramic_HSE06_gap_on_its_mesh_eV": 8.16, "barrier_range_over_the_middle_atoms_eV": 0.27, "barrier_definition": "The bulk's HSE06 conduction edge, lined up on the electrostatic potential at the slab's middle atoms, less the slab's r²SCAN+rVV10 Fermi level. The range is the span of those atoms' line-ups. That span is between single sites of a thin, relaxed slab, and isn't the mean's error. In 173 test designs the innermost atoms alone moved the mean by at most about 0.25 eV.", "bulk_HSE06_and_r2SCAN_edges_seconds_on_16_CPUs": 27, "structure_relaxed_by_PET_MAD": {"cell_angstrom": [[0.0, 8.231, 0.0], [-11.88, 4.115, 0.0], [0.0, 0.0, 25.985]], "elements": ["Al", "Al", "Al", "Al", "Al", "O", "O", "O", "O", "O", "O", "O", "O", "O", "O", "O", "O", "O", "O", "O", "Al", "Al", "Al", "Al", "Al", "Al", "Al", "Al", "Al", "Al", "O", "O", "O", "O", "O", "O", "O", "O", "O", "O", "O", "O", "O", "O", "O", "Al", "Al", "Al", "Al", "Al", "Al", "Al", "Al", "Al", "Al", "O", "O", "O", "O", "O", "O", "O", "O", "O", "O", "O", "O", "O", "O", "O", "Al", "Al", "Al", "Al", "Al", "Al", "Al", "Al", "Al", "Al", "O", "O", "O", "O", "O", "O", "O", "O", "O", "O", "O", "O", "O", "O", "O", "Al", "Al", "Al", "Al", "Al", "Pt", "Pt", "Pt", "Pt", "Pt", "Pt", "Pt", "Pt", "Pt", "Pt", "Pt", "Pt", "Pt", "Pt", "Pt", "Pt", "Pt", "Pt", "Pt", "Pt", "Pt", "Pt", "Pt", "Pt", "Pt", "Pt", "Pt", "Pt", "Pt", "Pt", "Pt", "Pt", "Pt", "Pt", "Pt", "Pt", "Pt", "Pt", "Pt", "Pt", "Pt", "Pt", "Pt", "Pt", "Pt", "Pt", "Pt", "Pt"], "positions_angstrom": [[-7.13, 6.857, 5.5], [-9.506, 10.972, 5.5], [-0.002, 2.741, 5.5], [-2.378, 6.857, 5.5], [-4.754, 2.741, 5.5], [-3.252, 5.422, 5.658], [-5.628, 9.538, 5.658], [-8.004, 5.422, 5.658], [-10.38, 9.538, 5.658], [-0.876, 1.307, 5.658], [-5.45, 6.817, 5.659], [-7.826, 10.933, 5.659], [-10.203, 6.817, 5.659], [-0.698, 6.817, 5.659], [-3.074, 2.702, 5.659], [-5.559, 4.216, 5.658], [-7.935, 8.332, 5.658], [-10.311, 4.216, 5.658], [-0.807, 4.216, 5.658], [-3.183, 8.332, 5.658], [-7.13, 4.114, 6.536], [-9.506, 8.229, 6.536], [-0.002, 8.229, 6.536], [-2.378, 4.114, 6.536], [-4.754, 8.229, 6.536], [-4.754, 5.486, 6.803], [-7.13, 9.601, 6.803], [-9.506, 5.486, 6.803], [-0.002, 5.486, 6.803], [-2.378, 1.37, 6.803], [-3.855, 4.111, 7.804], [-6.231, 8.226, 7.804], [-8.607, 4.111, 7.804], [-10.983, 8.226, 7.804], [-1.479, 8.226, 7.804], [-8.763, 6.952, 7.804], [-11.139, 11.067, 7.804], [-1.635, 2.836, 7.804], [-4.011, 6.952, 7.804], [-6.387, 2.836, 7.804], [-6.394, 5.396, 7.804], [-8.77, 9.512, 7.804], [-11.146, 5.396, 7.804], [-1.641, 5.396, 7.804], [-4.017, 9.512, 7.804], [-7.128, 6.859, 8.661], [-9.504, 10.974, 8.661], [0.0, 2.744, 8.661], [-2.376, 6.859, 8.661], [-4.752, 2.744, 8.661], [-7.13, 4.116, 9.152], [-9.497, 8.233, 9.169], [-0.006, 0.002, 9.155], [-2.376, 4.115, 9.163], [-4.754, 8.228, 9.158], [-5.668, 6.869, 10.0], [-8.037, 10.961, 9.966], [-10.41, 6.874, 10.007], [-0.911, 6.849, 9.968], [-3.262, 2.727, 9.983], [-7.851, 8.138, 10.023], [-10.234, 4.017, 9.952], [-0.731, 4.021, 10.052], [-3.106, 8.128, 9.957], [-5.48, 4.015, 9.967], [-7.874, 5.596, 9.979], [-10.256, 9.687, 9.988], [-0.751, 1.49, 9.986], [-3.114, 5.584, 9.978], [-5.504, 9.689, 9.984], [-4.753, 5.48, 10.975], [-7.131, 9.626, 10.969], [-9.509, 5.468, 10.967], [-0.004, 5.523, 10.97], [-2.392, 1.342, 10.959], [-7.119, 6.847, 11.271], [-9.517, 10.979, 11.237], [0.02, 2.732, 11.278], [-2.395, 6.857, 11.243], [-4.749, 2.735, 11.246], [-6.254, 5.52, 12.118], [-8.645, 9.658, 12.117], [-11.012, 5.503, 12.086], [-1.501, 5.548, 12.151], [-3.897, 1.395, 12.088], [-4.021, 4.147, 12.085], [-6.433, 8.248, 12.287], [-8.789, 4.15, 12.087], [-11.119, 8.251, 12.27], [-1.674, 8.269, 12.094], [-3.977, 6.774, 12.101], [-6.325, 2.642, 12.114], [-8.71, 6.756, 12.165], [-11.095, 10.886, 12.086], [-1.54, 2.643, 12.258], [-7.134, 4.102, 12.562], [-9.404, 8.242, 12.747], [-0.02, 8.217, 12.582], [-2.388, 4.138, 12.628], [-4.714, 8.223, 12.699], [-7.16, 12.45, 14.989], [-5.188, 10.41, 14.809], [-3.269, 8.344, 14.808], [-13.174, 14.459, 14.558], [-11.134, 12.454, 14.899], [-9.177, 10.403, 14.712], [-7.195, 8.336, 14.538], [-5.189, 14.503, 14.783], [-3.136, 12.474, 14.946], [-13.107, 10.442, 14.72], [-11.323, 16.55, 14.474], [-9.168, 14.481, 14.636], [-7.178, 14.588, 16.619], [-5.162, 12.46, 16.699], [-3.167, 10.388, 16.648], [-13.0, 16.565, 16.633], [-11.096, 14.579, 16.571], [-9.154, 12.47, 16.685], [-7.183, 10.324, 16.628], [-5.208, 8.343, 16.631], [-3.177, 6.323, 16.655], [-13.095, 12.498, 16.634], [-11.096, 10.345, 16.608], [-9.123, 8.327, 16.516], [-7.137, 12.467, 18.522], [-5.157, 10.41, 18.522], [-3.177, 8.352, 18.522], [-13.078, 14.525, 18.522], [-11.098, 12.467, 18.522], [-9.118, 10.41, 18.522], [-7.137, 8.352, 18.522], [-5.157, 14.525, 18.522], [-3.177, 12.467, 18.522], [-13.078, 10.41, 18.522], [-11.098, 16.583, 18.522], [-9.118, 14.525, 18.522], [-7.137, 14.525, 20.485], [-5.157, 12.467, 20.485], [-3.177, 10.41, 20.485], [-13.078, 16.583, 20.485], [-11.098, 14.525, 20.485], [-9.118, 12.467, 20.485], [-7.137, 10.41, 20.485], [-5.157, 8.352, 20.485], [-3.177, 6.294, 20.485], [-13.078, 12.467, 20.485], [-11.098, 10.41, 20.485], [-9.118, 8.352, 20.485]]}, "structure_relaxed_by_DFT": {"cell_angstrom": [[0.0, 8.231, 0.0], [-11.88, 4.115, 0.0], [0.0, 0.0, 25.985]], "elements": ["Al", "Al", "Al", "Al", "Al", "O", "O", "O", "O", "O", "O", "O", "O", "O", "O", "O", "O", "O", "O", "O", "Al", "Al", "Al", "Al", "Al", "Al", "Al", "Al", "Al", "Al", "O", "O", "O", "O", "O", "O", "O", "O", "O", "O", "O", "O", "O", "O", "O", "Al", "Al", "Al", "Al", "Al", "Al", "Al", "Al", "Al", "Al", "O", "O", "O", "O", "O", "O", "O", "O", "O", "O", "O", "O", "O", "O", "O", "Al", "Al", "Al", "Al", "Al", "Al", "Al", "Al", "Al", "Al", "O", "O", "O", "O", "O", "O", "O", "O", "O", "O", "O", "O", "O", "O", "O", "Al", "Al", "Al", "Al", "Al", "Pt", "Pt", "Pt", "Pt", "Pt", "Pt", "Pt", "Pt", "Pt", "Pt", "Pt", "Pt", "Pt", "Pt", "Pt", "Pt", "Pt", "Pt", "Pt", "Pt", "Pt", "Pt", "Pt", "Pt", "Pt", "Pt", "Pt", "Pt", "Pt", "Pt", "Pt", "Pt", "Pt", "Pt", "Pt", "Pt", "Pt", "Pt", "Pt", "Pt", "Pt", "Pt", "Pt", "Pt", "Pt", "Pt", "Pt", "Pt"], "positions_angstrom": [[-7.13, 6.857, 5.5], [-9.506, 10.972, 5.5], [-0.002, 2.741, 5.5], [-2.378, 6.857, 5.5], [-4.754, 2.741, 5.5], [-3.252, 5.422, 5.658], [-5.628, 9.538, 5.658], [-8.004, 5.422, 5.658], [-10.38, 9.538, 5.658], [-0.876, 1.307, 5.658], [-5.45, 6.817, 5.659], [-7.826, 10.933, 5.659], [-10.203, 6.817, 5.659], [-0.698, 6.817, 5.659], [-3.074, 2.702, 5.659], [-5.559, 4.216, 5.658], [-7.935, 8.332, 5.658], [-10.311, 4.216, 5.658], [-0.807, 4.216, 5.658], [-3.183, 8.332, 5.658], [-7.13, 4.114, 6.536], [-9.506, 8.229, 6.536], [-0.002, 8.229, 6.536], [-2.378, 4.114, 6.536], [-4.754, 8.229, 6.536], [-4.754, 5.486, 6.803], [-7.13, 9.601, 6.803], [-9.506, 5.486, 6.803], [-0.002, 5.486, 6.803], [-2.378, 1.37, 6.803], [-3.855, 4.111, 7.804], [-6.231, 8.226, 7.804], [-8.607, 4.111, 7.804], [-10.983, 8.226, 7.804], [-1.479, 8.226, 7.804], [-8.763, 6.952, 7.804], [-11.139, 11.067, 7.804], [-1.635, 2.836, 7.804], [-4.011, 6.952, 7.804], [-6.387, 2.836, 7.804], [-6.394, 5.396, 7.804], [-8.77, 9.512, 7.804], [-11.146, 5.396, 7.804], [-1.641, 5.396, 7.804], [-4.017, 9.512, 7.804], [-7.128, 6.859, 8.661], [-9.504, 10.974, 8.661], [0.0, 2.744, 8.661], [-2.376, 6.859, 8.661], [-4.752, 2.744, 8.661], [-7.129, 4.118, 9.126], [-9.497, 8.235, 9.14], [-0.004, 0.002, 9.13], [-2.374, 4.118, 9.136], [-4.749, 8.231, 9.134], [-5.664, 6.875, 10.001], [-8.03, 10.964, 9.967], [-10.405, 6.878, 10.002], [-0.907, 6.852, 9.98], [-3.262, 2.733, 9.982], [-7.855, 8.14, 10.029], [-10.234, 4.019, 9.95], [-0.737, 4.03, 10.053], [-3.103, 8.133, 9.962], [-5.485, 4.018, 9.969], [-7.868, 5.599, 9.981], [-10.246, 9.688, 9.988], [-0.746, 1.49, 9.985], [-3.104, 5.585, 9.985], [-5.501, 9.689, 9.987], [-4.749, 5.487, 10.954], [-7.127, 9.63, 10.953], [-9.509, 5.47, 10.946], [0.009, 5.52, 10.964], [-2.382, 1.352, 10.951], [-7.119, 6.846, 11.255], [-9.51, 10.986, 11.22], [0.022, 2.735, 11.26], [-2.387, 6.869, 11.236], [-4.743, 2.741, 11.227], [-6.244, 5.533, 12.118], [-8.636, 9.675, 12.119], [-11.004, 5.514, 12.073], [-1.495, 5.571, 12.186], [-3.892, 1.408, 12.08], [-4.021, 4.156, 12.064], [-6.44, 8.254, 12.276], [-8.777, 4.157, 12.063], [-11.129, 8.262, 12.232], [-1.668, 8.278, 12.1], [-3.974, 6.78, 12.086], [-6.312, 2.641, 12.114], [-8.707, 6.754, 12.163], [-11.083, 10.887, 12.074], [-1.538, 2.646, 12.228], [-7.126, 4.106, 12.544], [-9.414, 8.248, 12.692], [-0.003, 8.223, 12.558], [-2.386, 4.131, 12.591], [-4.712, 8.232, 12.669], [-7.168, 12.442, 14.947], [-5.188, 10.414, 14.713], [-3.255, 8.342, 14.752], [-13.117, 14.49, 14.57], [-11.167, 12.441, 14.877], [-9.128, 10.444, 14.679], [-7.149, 8.342, 14.468], [-5.178, 14.485, 14.685], [-3.16, 12.448, 14.878], [-13.122, 10.402, 14.62], [-11.178, 16.582, 14.498], [-9.107, 14.421, 14.595], [-7.169, 14.599, 16.552], [-5.172, 12.459, 16.628], [-3.198, 10.372, 16.581], [-13.052, 16.555, 16.584], [-11.126, 14.582, 16.513], [-9.174, 12.472, 16.622], [-7.175, 10.305, 16.569], [-5.208, 8.334, 16.566], [-3.196, 6.309, 16.58], [-13.122, 12.458, 16.588], [-11.124, 10.319, 16.542], [-9.138, 8.32, 16.46], [-7.165, 12.458, 18.411], [-5.185, 10.4, 18.411], [-3.205, 8.342, 18.411], [-13.105, 14.516, 18.411], [-11.125, 12.458, 18.411], [-9.145, 10.4, 18.411], [-7.165, 8.342, 18.411], [-5.185, 14.516, 18.411], [-3.205, 12.458, 18.411], [-13.105, 10.4, 18.411], [-11.125, 16.573, 18.411], [-9.145, 14.516, 18.411], [-7.165, 14.516, 20.374], [-5.185, 12.458, 20.374], [-3.205, 10.4, 20.374], [-13.105, 16.573, 20.374], [-11.125, 14.516, 20.374], [-9.145, 12.458, 20.374], [-7.165, 10.4, 20.374], [-5.185, 8.343, 20.374], [-3.205, 6.285, 20.374], [-13.105, 12.458, 20.374], [-11.125, 10.4, 20.374], [-9.145, 8.343, 20.374]]}, "notes_on_the_results": {"warnings": ["The ceramic's top, from which the height is taken, is at its highest Al, and 0.41 Å above the bare face's. Of the atoms in its outer 1 Å, 5 of 5 Al have risen by 0.26 to 0.41 Å and 1 of 15 O has risen by 0.14 Å. The rest have kept their heights within 0.1 Å."]}, "run_times": ["search of a film's placings with PET-MAD (148 atoms): 131 s on 16 vCPUs (AMD EPYC).", "r²SCAN+rVV10 relaxation of a slab, 5 runs (48 to 148 atoms): 77 to 296 s each on 16 vCPUs (AMD EPYC, Intel Xeon).", "r²SCAN+rVV10 levels of a slab (148 atoms): 61 s on 16 vCPUs (AMD EPYC)."]}